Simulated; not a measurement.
{"formula": "HfRuSb", "space_group": "F-43m", "property": "optical response and colour of a metal", "method": {"name": "r²SCAN", "program": "dft", "known_error": "In our tests on 21 metals, its reflectance near 633 nm missed the measured one by 4 percentage points in the median, but by 19 to 28 in copper, TiN and AuAl₂, and in an earlier test by 38 in VN."}, "notes": ["The spectrum is that of independent particles, without local fields or spin–orbit coupling. The free electrons' damping isn't calculated, but taken as 0.1 eV. The transitions between bands are smeared by 0.1 eV, and their lifetimes, which would smooth peaks and dips, are left out.", "A reflectance is a flat surface's at normal incidence, and the colour is that of its mirror reflection in daylight. They and ε are means over polarisations. The film is free-standing and has that mean ε, and the sunlight is AM1.5G. The sphere is far smaller than the wavelength, and a value for a range is a mean over photon energy. The dip is the lowest clear local minimum from 390 to 750 nm, and its place is only rough.", "The lowest plasmon is taken as the first energy at which ε₁ rises through zero with an ε₂ under 2, or under 5 if that zero is sharp. The strongest peak of energy loss can lie far higher."], "structure": {"cell": {"a": 6.283}, "sites": [["Hf", "4a", 0, 0, 0], ["Ru", "4c", 0.25, 0.25, 0.25], ["Sb", "4b", 0.5, 0.5, 0.5]], "relaxed_in": "r²SCAN", "starting_structure": "a calculated one from the Materials Project"}, "values": {"unscreened_plasma_energy_of_free_electrons_eV": 4.13, "lowest_plasmon_eV": 1.11, "interband_onset_eV": null, "width_of_clear_window_above_plasmon_eV": 0.0, "reflectance_percent": {"450 nm": 48, "550 nm": 25, "633 nm": 40, "650 nm": 41}, "permittivity_at_633_nm": {"ε1": 5.1, "ε2": 12}, "dip_in_reflectance": {"wavelength_nm": 570, "reflectance_percent": 21}, "interband_ε2": {"0.5 eV": 11, "0.75 eV": 1.8, "1 eV": 1.1, "1.25 eV": 1.5, "1.5 eV": 5.1, "2 eV": 9.7, "3 eV": 22, "5 eV": 16}, "colour_CIELAB": {"L*": 61, "a*": 13, "b*": -22, "C*": 26}, "sunlight_absorbed_by_an_opaque_piece_percent": 58, "daylight_through_a_10_nm_film_percent": 62, "absorption_of_a_small_sphere_in_water_um2_per_um3": {"400 to 700 nm": 5.6, "700 to 1350 nm": 9.3}, "mean_interband_ε2_from_800_to_2500_nm": 2.7}, "ground_state": {"method": "r²SCAN", "program": "dft", "energy_above_hull_meV_per_atom": 58, "magnetic_order": "none"}, "notes_on_the_results": {"notes": ["With the transitions between bands, the lowest plasmon lies at 1.11 eV, where the mean ε₁ rises through zero and ε₂, with the free electrons' part, is 2.5. With such a loss a zero counts only if its width is under a fifth of its energy, and this one's width is 0.13 eV, which depends on the assumed damping.", "Up to 8 eV, the mean ε₂ of the transitions between bands has local peaks of 12 at 1.8 eV, 27 at 3.2 eV, 23 at 4.6 eV and 13 at 6.5 eV. It is already over 1 at 0.3 eV, the lowest energy that is looked at, so no onset is given. But it falls under 1 higher up. Counting only energies below 5 eV, it stays there longest from 2.29 eV, and that stretch ends at 2.52 eV. It is over 1 at the plasmon, so no clear window, in which it would stay under 1, opens there.", "Between 0.5 and 5 eV, a small sphere of it in water absorbs with its most prominent peak at 1.03 eV, where its cross-section for each volume is 40 μm² per μm³ and ε is −3.1 + 2.7i. The sphere's plasmon needs ε₁ near −3.5 and a small ε₂."]}, "run_times": {"this_property": ["r²SCAN single point with independent-particle optics (3 atoms, 1,024 k-points, 29 empty bands): 83 s on 4 vCPUs (AMD EPYC)."]}}